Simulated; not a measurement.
{"material": "Gd₃Si₅ on CdZnTe₂(001)", "family": "semiconductors under one contact", "design": {"semiconductor": "CdZnTe2", "face": "(001)", "contact": "Gd3Si5"}, "name": "Gd₃Si₅ on CdZnTe₂(001)", "semiconductor": "CdZnTe2", "semiconductor_face": "(001)", "contact": "Gd3Si5", "contact_structure": "AlB₂ type with ordered vacancies", "contact_space_group": "P-62m", "spin": "none, so any magnetic order is left out", "terminating_element": null, "segregated_element": null, "method": "Periodic cells of alternating semiconductor and contact, each with two interfaces and its own orientation of the contact, which takes the strain. The learned potential PET-MAD chose each cell's endings and arrangement. Our DFT code then relaxed all but the semiconductor's middle in r²SCAN (PAW, 480 eV). A barrier joins r²SCAN's Fermi level to the bulk's HSE06 band edges through the electrostatic potential in that middle, with spin–orbit coupling in the valence edge. It and the interface energy are means of the cell's two interfaces. The interface energy is against the bulk semiconductor and the strained contact, whose strain energy is the learned potential's, at the chemical potentials given, which are in the middle of any range that is left free, and against the pure element for any added atoms. That with no reservoir has each cell at the potentials that favour it least, of those that the two crystals allow with the difference between the two mixed elements held as given. A relaxation has settled once its forces are under 0.12 eV/Å and the next step promises under 0.03 eV, or once they are under 0.35 eV/Å and two steps have gained under 0.03 eV.", "check_against_measurements": {"summary": "The calculated electron barriers were compared with 84 published values, for cleanly laid metals and a few silicides on 16 semiconductors, and their difference between two semiconductors under one contact was 0.42 eV off (root mean square), or 0.38 eV without two partly finished cases. Diamond, SiC, GaN and ZnO were then set aside, as their barriers had been 0.6 to 1.2 eV off in separate checks of changing the contact, and on the other eleven it was 0.30 eV off, against 0.58 eV for predicting none, with barriers that were 0.16 eV too low on average, and nearly 0.4 eV on ZnS, ZnTe and CdTe. The difference between two contacts on one III–V crystal was worse than predicting none, and so was that between two nitrides or other such compounds on Si or Ge. On Ge, counting a later comparison, six of the seven contacts that were calculated under 0.35 eV measure 0.49 to 0.60. The ordered alloys, InAs, GaSb, AlSb, AlP, BP, BAs, BeTe, CdSe, the polar faces of CdS, compound contacts on any of these but Si and Ge, hole barriers, interface energies and the effect of changing the face are unchecked.", "properties": {"electron barrier": {"bar": "missed, with an error in a change of 0.42 eV, against a bar of 0.40 and 1.50 for predicting no change, once two partly finished cases are counted", "least_change_taken_as_resolved": "0.45 eV"}}, "failed": {"a barrier's change between two contacts on one III–V crystal": "an error in a change of 0.22 eV, against a bar of 0.40 and 0.17 for predicting no change", "a barrier's change between two nitrides or other such compounds on Si or Ge": "an error in a change of 0.36 eV, against a bar of 0.40 and 0.26 for predicting no change"}}, "known_limit": "Where our DFT code holds a lanthanide's 4f shell in the core, it uses pslibrary's PAW files with an added f projector. That projector was set by agreement with VASP, so a repeat in VASP isn't wholly independent.", "notes": ["the 4f electrons of Gd are held in the core, as for a trivalent atom", "every interface is clean and at 0 K; the search lets the outer 3 to 4 Å of each crystal mix, which for a reactive metal can take up most or all of the contact, as that may be only 11 Å thick", "the search is short and can miss the lowest arrangement, and the barriers have no image lowering or band bending", "the k-mesh is shifted to leave out the zone's centre, so states at a band's very edge aren't sampled; a negative barrier means that the Fermi level lies in the band, and its size is rough", "VASP supplied the band edges' small steps from the k-mesh to the true extrema, and the spin–orbit shift", "the learned potential was given Y in place of Gd", "the two mixed elements' chemical potentials differ as the energies of formation of CdTe and ZnTe do, or as nearly as the contact allows", "CdZnTe₂ is an ordered crystal, which stands for the alloy with equal parts", "a parent compound's calculated gap is 0.2 to 0.4 eV too narrow, so this crystal's is probably narrower than the real alloy's"], "caution": "Some of these results are doubtful; see the notes after them.", "electron_barrier_eV": 0.6, "hole_barrier_eV": 0.88, "hse06_band_gap_eV": 1.48, "interface_energy_J_per_m2": 0.02, "interface_energy_with_no_reservoir_J_per_m2": 0.68, "values_are": "means over the cells", "cells_without_a_result": 0, "barrier_standard_error_eV": 0.15, "barrier_standard_error_is": "from the difference between a cell's two interfaces", "chemical_potentials_against_the_elements_eV": {"Cd": -0.56, "Zn": -0.56, "Te": -0.56, "Gd": -0.98, "Si": -0.59}, "cells": [{"contact_face": "(10-10)", "contact_strains_percent": [0.7, -5.7], "area_angstrom2": 79.8, "formula": "Cd16Gd29Si41Te36Zn16", "electron_barrier_eV": 0.6, "hole_barrier_eV": 0.88, "interface_energy_J_per_m2": 0.02, "rough_electron_barriers_at_the_semiconductors_upper_and_lower_faces_from_the_field_in_its_middle_eV": [0.75, 0.45], "k_mesh": [4, 2, 1], "largest_force_eV_per_angstrom": 0.101, "relaxation_settled": true, "thickest_mixed_layer_angstrom": 2.4, "contact_atoms": 70, "contact_atoms_over_3.6_angstrom_from_the_semiconductors": 56, "structure_from_the_learned_potential": {"lattice_angstrom": [[4.468, 4.468, 0.0], [-8.936, 8.936, 0.0], [-2.179, 2.613, 45.675]], "species": ["Gd", "Gd", "Gd", "Si", "Si", "Si", "Si", "Si", "Si", "Gd", "Gd", "Gd", "Te", "Te", "Te", "Te", "Cd", "Cd", "Cd", "Cd", "Te", "Te", "Te", "Te", "Zn", "Zn", "Zn", "Zn", "Te", "Te", "Te", "Te", "Cd", "Cd", "Cd", "Cd", "Te", "Te", "Te", "Te", "Zn", "Zn", "Zn", "Zn", "Te", "Te", "Te", "Te", "Cd", "Cd", "Cd", "Cd", "Te", "Te", "Te", "Te", "Zn", "Zn", "Zn", "Zn", "Te", "Te", "Te", "Te", "Cd", "Cd", "Cd", "Cd", "Te", "Te", "Te", "Te", "Zn", "Zn", "Zn", "Te", "Te", "Te", "Gd", "Te", "Gd", "Gd", "Gd", "Zn", "Si", "Si", "Gd", "Si", "Si", "Si", "Si", "Gd", "Si", "Gd", "Gd", "Si", "Si", "Si", "Si", "Gd", "Gd", "Gd", "Si", "Si", "Si", "Si", "Si", "Si", "Si", "Si", "Si", "Gd", "Gd", "Gd", "Gd", "Gd", "Gd", "Si", "Si", "Si", "Si", "Si", "Si", "Gd", "Gd", "Gd", "Si", "Si", "Si", "Si", "Si", "Si", "Si", "Si", "Si", "Gd", "Gd", "Gd"], "cartesian_positions_angstrom": [[-5.689, 11.252, -16.67], [0.288, 5.284, -16.636], [-2.69, 8.306, -16.425], [3.158, 5.198, -16.561], [0.203, 8.17, -16.244], [-2.819, 11.187, -16.246], [-2.592, 5.369, -16.16], [-5.621, 8.379, -16.184], [0.353, 2.376, -16.234], [-1.976, 2.858, -14.639], [-8.184, 8.971, -14.611], [-4.83, 6.139, -14.347], [-2.454, 8.792, -13.099], [2.46, 4.582, -12.99], [-6.181, 8.788, -12.498], [-2.717, 4.643, -12.46], [-2.167, 6.973, -10.934], [2.29, 2.338, -11.071], [2.198, 6.66, -11.013], [-6.823, 6.466, -11.038], [0.02, 2.256, -9.378], [0.021, 6.695, -9.252], [-4.509, 6.684, -9.321], [-4.489, 11.165, -9.27], [0.017, 8.963, -7.819], [-4.488, 8.892, -7.83], [0.019, 0.032, -7.842], [-0.009, 4.439, -7.822], [-2.234, 8.936, -6.376], [-6.702, 8.936, -6.376], [2.234, 4.468, -6.376], [-2.234, 4.468, -6.376], [-2.234, 6.702, -4.653], [-6.702, 6.702, -4.653], [2.234, 2.234, -4.653], [2.234, 6.702, -4.653], [0.0, 6.702, -2.929], [-4.468, 6.702, -2.929], [-4.468, 11.169, -2.929], [0.0, 2.234, -2.929], [0.0, 8.936, -1.464], [-4.468, 8.936, -1.464], [0.0, 0.0, -1.464], [0.0, 4.468, -1.464], [-2.234, 8.936, 0.0], [-6.702, 8.936, 0.0], [2.234, 4.468, 0.0], [-2.234, 4.468, 0.0], [-2.234, 6.702, 1.724], [-6.702, 6.702, 1.724], [2.234, 2.234, 1.724], [2.234, 6.702, 1.724], [0.0, 6.702, 3.447], [-4.468, 6.702, 3.447], [-4.468, 11.169, 3.447], [0.0, 2.234, 3.447], [0.0, 8.936, 4.912], [-4.468, 8.936, 4.912], [0.0, 0.0, 4.912], [0.0, 4.468, 4.912], [-2.234, 8.936, 6.376], [-6.702, 8.936, 6.376], [2.234, 4.468, 6.376], [-2.234, 4.468, 6.376], [-2.059, 6.69, 8.058], [-6.89, 6.704, 8.072], [2.112, 2.228, 8.116], [2.406, 6.686, 8.122], [-4.468, 6.731, 9.539], [0.03, 2.52, 9.92], [0.097, 6.675, 9.862], [-4.567, 11.201, 9.946], [-0.114, 9.061, 10.951], [-4.443, 8.744, 11.132], [0.108, 0.285, 11.149], [-2.217, 8.827, 12.612], [-6.698, 8.711, 12.672], [-2.51, 4.529, 12.838], [-0.11, 6.469, 12.935], [2.619, 4.818, 13.026], [-4.648, 10.847, 13.624], [-1.263, 2.694, 15.301], [-4.097, 5.579, 15.352], [3.393, 4.078, 15.446], [0.256, 7.08, 15.692], [-2.506, 10.17, 15.577], [-6.995, 8.638, 15.787], [-4.145, 8.506, 15.672], [-1.367, 5.443, 16.222], [1.627, 2.544, 15.709], [-0.427, 0.511, 17.545], [-4.856, 10.903, 17.48], [-3.149, 3.662, 17.534], [-1.873, 7.954, 17.524], [1.111, 4.92, 17.514], [-6.374, 6.418, 17.726], [-4.724, 8.072, 17.989], [-1.43, 5.383, 18.786], [1.256, 2.083, 18.036], [-1.2, 2.61, 19.558], [-4.202, 5.624, 19.573], [-7.209, 8.582, 19.575], [3.022, 3.884, 19.528], [0.24, 7.059, 19.453], [-2.991, 9.808, 19.586], [1.231, 2.094, 21.15], [-1.807, 5.019, 21.301], [-4.738, 8.062, 21.155], [-0.438, 0.449, 21.489], [-3.447, 3.379, 21.537], [-6.384, 6.397, 21.497], [1.088, 4.945, 21.563], [-1.881, 7.917, 21.588], [-4.854, 10.924, 21.619], [-1.132, 2.724, 23.328], [-4.105, 5.701, 23.334], [-7.086, 8.683, 23.314], [1.8, 2.67, 23.441], [-1.154, 5.675, 23.492], [-4.163, 8.634, 23.445], [3.456, 4.326, 23.778], [0.499, 7.329, 23.876], [-2.505, 10.286, 23.772], [1.013, 4.819, 25.358], [-2.015, 7.851, 25.366], [-4.948, 10.818, 25.387], [0.752, 1.585, 25.357], [-2.233, 4.596, 25.362], [-5.244, 7.585, 25.366], [3.438, 4.293, 27.072], [0.484, 7.317, 26.801], [-2.536, 10.276, 27.088], [1.808, 2.632, 27.273], [-1.167, 5.669, 27.233], [-4.198, 8.645, 27.291], [-1.135, 2.694, 27.365], [-4.137, 5.698, 27.369], [-7.115, 8.66, 27.474]]}, "structure_relaxed_in_r2scan": {"lattice_angstrom": [[4.468, 4.468, 0.0], [-8.936, 8.936, 0.0], [-2.207, 2.595, 45.705]], "species": ["Gd", "Gd", "Gd", "Si", "Si", "Si", "Si", "Si", "Si", "Gd", "Gd", "Gd", "Te", "Te", "Te", "Te", "Cd", "Cd", "Cd", "Cd", "Te", "Te", "Te", "Te", "Zn", "Zn", "Zn", "Zn", "Te", "Te", "Te", "Te", "Cd", "Cd", "Cd", "Cd", "Te", "Te", "Te", "Te", "Zn", "Zn", "Zn", "Zn", "Te", "Te", "Te", "Te", "Cd", "Cd", "Cd", "Cd", "Te", "Te", "Te", "Te", "Zn", "Zn", "Zn", "Zn", "Te", "Te", "Te", "Te", "Cd", "Cd", "Cd", "Cd", "Te", "Te", "Te", "Te", "Zn", "Zn", "Zn", "Te", "Te", "Te", "Gd", "Te", "Gd", "Gd", "Gd", "Zn", "Si", "Si", "Gd", "Si", "Si", "Si", "Si", "Gd", "Si", "Gd", "Gd", "Si", "Si", "Si", "Si", "Gd", "Gd", "Gd", "Si", "Si", "Si", "Si", "Si", "Si", "Si", "Si", "Si", "Gd", "Gd", "Gd", "Gd", "Gd", "Gd", "Si", "Si", "Si", "Si", "Si", "Si", "Gd", "Gd", "Gd", "Si", "Si", "Si", "Si", "Si", "Si", "Si", "Si", "Si", "Gd", "Gd", "Gd"], "cartesian_positions_angstrom": [[-5.683, 11.279, -16.713], [0.321, 5.29, -16.695], [-2.668, 8.322, -16.491], [3.171, 5.205, -16.592], [0.224, 8.188, -16.276], [-2.793, 11.2, -16.244], [-2.592, 5.377, -16.232], [-5.611, 8.378, -16.246], [0.349, 2.373, -16.279], [-1.963, 2.879, -14.663], [-8.158, 8.986, -14.624], [-4.793, 6.175, -14.347], [-2.439, 8.769, -13.107], [2.402, 4.564, -12.981], [-6.162, 8.783, -12.454], [-2.741, 4.627, -12.404], [-2.162, 6.956, -10.936], [2.283, 2.335, -11.078], [2.189, 6.628, -11.005], [-6.85, 6.443, -11.068], [0.022, 2.252, -9.364], [0.012, 6.694, -9.227], [-4.516, 6.684, -9.32], [-4.491, 11.162, -9.258], [0.02, 8.974, -7.825], [-4.493, 8.885, -7.836], [0.02, 0.03, -7.848], [-0.013, 4.434, -7.825], [-2.234, 8.936, -6.376], [-6.702, 8.936, -6.376], [2.234, 4.468, -6.376], [-2.234, 4.468, -6.376], [-2.234, 6.702, -4.653], [-6.702, 6.702, -4.653], [2.234, 2.234, -4.653], [2.234, 6.702, -4.653], [0.0, 6.702, -2.929], [-4.468, 6.702, -2.929], [-4.468, 11.169, -2.929], [0.0, 2.234, -2.929], [0.0, 8.936, -1.464], [-4.468, 8.936, -1.464], [0.0, 0.0, -1.464], [0.0, 4.468, -1.464], [-2.234, 8.936, 0.0], [-6.702, 8.936, 0.0], [2.234, 4.468, 0.0], [-2.234, 4.468, 0.0], [-2.234, 6.702, 1.724], [-6.702, 6.702, 1.724], [2.234, 2.234, 1.724], [2.234, 6.702, 1.724], [0.0, 6.702, 3.447], [-4.468, 6.702, 3.447], [-4.468, 11.169, 3.447], [0.0, 2.234, 3.447], [0.0, 8.936, 4.912], [-4.468, 8.936, 4.912], [0.0, 0.0, 4.912], [0.0, 4.468, 4.912], [-2.234, 8.936, 6.376], [-6.702, 8.936, 6.376], [2.234, 4.468, 6.376], [-2.234, 4.468, 6.376], [-2.053, 6.692, 8.065], [-6.91, 6.701, 8.082], [2.124, 2.227, 8.126], [2.38, 6.687, 8.134], [-4.475, 6.701, 9.508], [0.028, 2.512, 9.898], [0.087, 6.647, 9.857], [-4.568, 11.191, 9.956], [-0.092, 9.043, 10.939], [-4.451, 8.71, 11.096], [0.118, 0.306, 11.181], [-2.229, 8.789, 12.566], [-6.677, 8.697, 12.664], [-2.518, 4.454, 12.801], [-0.187, 6.444, 13.02], [2.654, 4.799, 13.045], [-4.552, 10.87, 13.562], [-1.239, 2.697, 15.377], [-4.088, 5.613, 15.352], [3.412, 4.069, 15.462], [0.265, 7.113, 15.713], [-2.524, 10.192, 15.608], [-6.979, 8.662, 15.796], [-4.14, 8.519, 15.694], [-1.377, 5.444, 16.231], [1.635, 2.564, 15.754], [-0.382, 0.538, 17.557], [-4.836, 10.921, 17.485], [-3.188, 3.654, 17.568], [-1.855, 7.968, 17.53], [1.122, 4.956, 17.524], [-6.346, 6.447, 17.705], [-4.728, 8.103, 18.011], [-1.445, 5.376, 18.756], [1.274, 2.103, 18.075], [-1.219, 2.613, 19.574], [-4.215, 5.619, 19.596], [-7.221, 8.578, 19.59], [3.044, 3.893, 19.496], [0.213, 7.04, 19.473], [-2.96, 9.861, 19.562], [1.206, 2.078, 21.205], [-1.813, 5.02, 21.285], [-4.761, 8.057, 21.196], [-0.456, 0.446, 21.481], [-3.436, 3.397, 21.53], [-6.393, 6.396, 21.504], [1.082, 4.949, 21.575], [-1.881, 7.92, 21.597], [-4.859, 10.934, 21.633], [-1.131, 2.717, 23.324], [-4.121, 5.709, 23.339], [-7.089, 8.692, 23.294], [1.794, 2.667, 23.449], [-1.181, 5.659, 23.48], [-4.171, 8.642, 23.442], [3.435, 4.303, 23.734], [0.466, 7.302, 23.817], [-2.532, 10.28, 23.752], [1.008, 4.816, 25.35], [-2.021, 7.846, 25.355], [-4.966, 10.809, 25.392], [0.794, 1.638, 25.37], [-2.224, 4.607, 25.361], [-5.201, 7.639, 25.37], [3.431, 4.291, 27.096], [0.49, 7.326, 26.784], [-2.538, 10.274, 27.069], [1.81, 2.648, 27.274], [-1.162, 5.678, 27.198], [-4.185, 8.658, 27.282], [-1.133, 2.698, 27.392], [-4.139, 5.708, 27.391], [-7.108, 8.663, 27.5]]}}], "notes_on_the_results": {"notes": ["in cell 1 the two interfaces together are rich in the semiconductor's anions, as the search could choose among a face's endings and add atoms; a real contact with fewer to draw on could have another barrier", "in its cell the two crystals have mixed, so the interface isn't abrupt: the barrier there is that of the mixed layer found, and not of the contact's own crystal and face, and the interface energy includes the heat of that reaction, as far as this thin cell and short search let it go", "the search could add or remove atoms at the chemical potentials given, as if from a reservoir, and the interface energy includes what that gained; had the two crystals been their only source, with pure elements left over or the alloy's proportions shifted, the same cells would give 0.68 J/m², or less if those elements reacted in turn", "along (001) this ordered alloy is a stack of pure planes, and the search tried only three of each face's four endings, so which parent compound's layer meets the contact, and a surplus of up to a plane, may come from that limit or from only a slight preference"]}, "run_times": ["structure search with the learned potential PET-MAD (138 atoms): 818 s on 16 vCPUs (AMD EPYC).", "r²SCAN relaxation in our DFT code (138 atoms): 890 s on 16 vCPUs (AMD EPYC).", "r²SCAN single point in our DFT code (138 atoms): 742 s on 16 vCPUs (AMD EPYC)."]}